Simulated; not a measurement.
{"formula": "Ba4La2RuSbO12", "space_group": "C2/m", "property": "relaxed structure and formation energy", "method": {"name": "r²SCAN", "program": "dft", "known_error": "On oxides and halides in our tests, it missed measured formation enthalpies by 0.07 eV per atom and volumes by 1% on average. Its competing phases and elements may have used any of our builds. Put on one zero, their energies agreed within 0.13 meV per atom in nine of ten, but about one magnetic run in fifty ended in another state."}, "notes": ["The values with spin–orbit coupling rest on a further run, with no atom moved and the spins started along c. All the others leave it out.", "The hull is built from a list of measured and predicted phases of these elements, in the same method. Most of those were relaxed by a learned potential and then loosely by DFT, which in a few left the potential's cell as it was.", "In our tests the cohesive energies of 22 transition metals missed by 0.4 eV per atom on average, and a compound carries its elements' errors in proportion.", "A label such as Ba1 counts that element's sites, in the structure's order.", "The magnetic orders were compared without spin–orbit coupling, which is strong on Ru, and can change which is lowest.", "r²SCAN can choose the wrong magnetic order, or give one to a crystal that really has none."], "caution": "Some of these results are doubtful; see the notes after them.", "values": {"formation_energy_eV_per_atom": -2.759, "energy_above_hull_meV_per_atom": 0, "cohesive_energy_eV_per_atom": 5.71, "band_gap_eV": 1.54, "density_g_per_cm3": 6.48, "volume_Å3_per_atom": 15.91, "magnetic_order": "antiferromagnetic", "kind_of_order_is_decided_in_this_method": true, "net_moment_μB_per_formula_unit": 0.0, "formation_energy_with_spin_orbit_eV_per_atom": -2.757, "band_gap_with_spin_orbit_eV": 1.54, "dimensions_of_bonding": 3, "is_polar": false, "nearest_neighbours_Å": {"Ru–O": 1.96, "Sb–O": 1.99, "La–O": 2.35, "Ba–O": 2.74}, "neighbours": {"Ba1": "11 O at 2.78 to 3.23 Å [1 more O at 3.53 Å]", "Ba2": "12 O at 2.74 to 3.37 Å [distorted BaO₁₂ cuboctahedron]", "La": "6 O (3 at 2.35 and 3 at 2.37 Å) [LaO₆ octahedron]", "Ru": "6 O (4 at 1.96 and 2 at 1.97 Å) [RuO₆ octahedron]", "Sb": "6 O (2 at 1.99 and 4 at 2.00 Å) [SbO₆ octahedron]", "O1 and O3": "1 Ru at 1.96 to 1.97 Å, 1 La at 2.37 Å and 4 Ba at 2.78 to 3.23 Å", "O2": "1 Sb at 1.99 Å, 1 La at 2.35 Å and 3 Ba (1 at 2.74 and 2 at 3.06 Å)", "O4": "1 Sb at 2.00 Å, 1 La at 2.35 Å and 4 Ba (2 at 2.85 to 2.87 and 2 at 3.23 to 3.37 Å)"}, "shortest_distances_of_other_pairs_Å": {"Ba–La": 3.67, "Ba–Ru": 3.68, "Ba–Sb": 3.72}, "lowest_mixture_of_other_formulas": [{"formula": "Ba2LaRuO6", "space_group": "R-3", "share_of_atoms": 0.5, "formation_energy_eV_per_atom": -2.655, "structure_is_from": "the Materials Project"}, {"formula": "Ba2LaSbO6", "space_group": "R-3", "share_of_atoms": 0.5, "formation_energy_eV_per_atom": -2.863, "structure_is_from": "the Materials Project"}], "energy_above_that_mixture_meV_per_atom": 0}, "structure": {"cell": {"a": 10.494, "b": 6.062, "c": 10.58, "beta": 108.97}, "sites": [["Ba", "4i", 0.1222, 0, 0.371], ["Ba", "4i", 0.3707, 0, 0.1155], ["La", "4i", 0.2511, 0, 0.7482], ["Ru", "2a", 0, 0, 0], ["Sb", "2d", 0, 0.5, 0.5], ["O", "4i", 0.0932, 0, 0.8659], ["O", "4i", 0.4212, 0, 0.6479], ["O", "8j", 0.1245, 0.2279, 0.1009], ["O", "8j", 0.131, 0.2678, 0.5952]], "relaxed_in": "r²SCAN", "before_relaxation": {"source": "a calculated one from the Materials Project", "space_group": "P-1", "cell": {"a": 6.114, "b": 6.137, "c": 10.617, "alpha": 90.42, "beta": 106.48, "gamma": 119.49}, "sites": [["Ba", "2i", 0.2461, 0.1276, 0.3709], ["Ba", "2i", 0.2514, 0.6298, 0.879], ["La", "2i", 0.4998, 0.7501, 0.2495], ["Ru", "1a", 0, 0, 0], ["Sb", "1g", 0, 0.5, 0.5], ["O", "2i", 0.1851, 0.5936, 0.3623], ["O", "2i", 0.1879, 0.0953, 0.8667], ["O", "2i", 0.2279, 0.3575, 0.0976], ["O", "2i", 0.2308, 0.8632, 0.598], ["O", "2i", 0.2669, 0.9214, 0.1094], ["O", "2i", 0.2722, 0.4225, 0.6112]]}}, "notes_on_the_results": {"notes": ["DFT reaches this structure both by itself and after a learned potential has taken the relaxation's first steps. No distortion of lower symmetry was looked for, except any that an order of spins or orbitals brings, so the crystal may be unstable against one.", "The crystal's relaxation began in space group P-1 with 20 atoms in the primitive cell, and ended within 0.03 Å of the higher symmetry of space group C2/m.", "Through its 11 O, Ba1 shares faces with 4 Ba, 3 La, 1 Ru and 2 Sb, edges with 2 Ba, 1 La and 1 Sb, and corners with 11 Ba. Through its 12 O, Ba2 shares faces with 6 Ba, 4 La, 3 Ru and 1 Sb, and corners with 11 Ba. Through its 6 O, La shares faces with 7 Ba, an edge with 1 Ba, and corners with 3 Ru and 3 Sb. Through its 6 O, Ru shares faces with 8 Ba, and corners with 6 La. Through its 6 O, Sb shares faces with 6 Ba, edges with 2 Ba, and corners with 6 La.", "The formation energy is relative to bcc Ba, double hcp La, hcp Ru, rhombohedral Sb and O₂ molecules.", "Another structure of this formula, one from the Materials Project in space group P-1, lies 1 meV per atom above the crystal, which counts as a tie, and has nearly the same volume.", "A non-collinear magnetic order, of which none was calculated, is likely to be lower.", "Whether the band gap is direct is left open, since the calculated cell, of 40 atoms, is nearly 4 copies of a smaller one, whose bands it folds together.", "Without a U, the gap in r²SCAN of a compound with moments on an open d shell can be several times too narrow."]}, "run_times": {"relaxation_and_ground_state": ["The learned potential PET-MAD, first guess at the structure, which DFT may not use (20 atoms): 16 s on 4 vCPUs (AMD EPYC).", "r²SCAN single point, 3 runs (20 atoms, 32 k-points): from 22 s (light settings) to 57 s (spin-polarised) on 4 vCPUs, summing to 2.1 min.", "r²SCAN single point, 6 runs (spin-polarised, light settings): from 10 s (20 atoms, 32 k-points) to 17 s (40 atoms, 16 k-points) on 16 vCPUs (AMD EPYC), summing to 83 s.", "r²SCAN relaxation, 4 runs (spin-polarised): from 24 s (20 atoms, 32 k-points, 9 steps) to 54 s (40 atoms, 72 k-points, 2 steps) on 16 vCPUs (AMD EPYC), summing to 2.7 min.", "r²SCAN relaxation, 2 runs (20 atoms, spin-polarised): 4 s (108 k-points, 2 steps) and 4 s (24 k-points, 5 steps) on one H100 GPU.", "r²SCAN relaxation (20 atoms, 32 k-points, spin-polarised, 8 steps): 2.7 min on 4 vCPUs (Intel Xeon Platinum 8175M).", "r²SCAN single point with band energies, 3 runs (40 atoms, spin-polarised): from 29 s (12 k-points, bands at 12 k-points) to 1.7 min (72 k-points, bands at 60 k-points) on 16 vCPUs (AMD EPYC), summing to 3.3 min.", "r²SCAN+SOC single point with band energies (40 atoms, 12 k-points, bands at 12 k-points): 7.9 min on 16 vCPUs (AMD EPYC).", "Together these used 4.4 vCPU-hours and 8 s of an H100."]}}